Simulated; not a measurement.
{"formula": "YZnAsO", "space_group": "P4/nmm", "property": "point defect", "of": {"defect": "C on As's site"}, "method": {"name": "DD-RSH-CAM supercell at one k-point, with the atoms held where r²SCAN left them after a search in PBEsol, and corrected for its size", "program": "VASP 6.6.1, with our DFT code for the band gap and the permittivities, and pydefect 0.10.1 for the correction", "known_error": "Four deep acceptors' levels were 0.4 to 1.2 eV deeper than measured."}, "notes": ["Charges from +1 to −1 were calculated, in a supercell of 64 atoms whose images lie 11.1 Å apart. There, at one mean-value k-point, away from Γ, VASP relaxed eight defect structures with PBEsol, and then, with r²SCAN, the best at each charge that the defect held. A relaxation stops, often at its first step in the second functional, once it is predicted to gain under 4 meV more in the first or 8 meV in the second, and that gain is counted. One that runs out of steps may have up to 50 meV left. The size correction (after Kumagai and Oba) uses a static permittivity of 18 to 29 by axis.", "Only the nearest neighbours are listed, so longer bonds may be left out.", "The remaining notes are on the crystal's structure and ground state.", "The gap in r²SCAN is typically 20 to 30% too narrow, by our tests."], "caution": "Some of these results are doubtful; see the notes after them.", "values": {"host_band_gap_eV": 1.86, "stable_charges": [0, -1], "transition_levels": [{"charges": "0/-1", "above_valence_band_eV": 0.0, "below_conduction_band_eV": 1.86, "kind": "shallow acceptor"}]}, "structure": {"origin_choice": 2, "cell": {"a": 3.938, "c": 8.88}, "sites": [["Y", "2c", 0.25, 0.25, 0.3783], ["Zn", "2a", 0.75, 0.25, 0], ["As", "2c", 0.25, 0.25, 0.8197], ["O", "2b", 0.75, 0.25, 0.5]], "relaxed_in": "r²SCAN", "starting_structure": "a calculated one from the Materials Project"}, "ground_state": {"method": "r²SCAN", "program": "our DFT code", "energy_above_hull_meV_per_atom": 0, "magnetic_order": "none"}, "notes_on_the_results": {"notes": ["VASP then ran DD-RSH-CAM on two of the defect's structures and on the perfect cell, with the atoms held. Those are the states that were stable in r²SCAN or might become so, and the hybrid hasn't tested any other charge. The valence-band top is the perfect cell's highest level, moved by r²SCAN's step from its k-point to the true top, and the gap of 1.9 eV is DD-RSH-CAM's by our DFT code. DD-RSH-CAM's share of exact exchange falls from 100% at short range to 11% at long range, which is the inverse of the crystal's electronic permittivity, and is half way between at 0.4 Å.", "As the Fermi level rises through the gap, the defect's charge goes from 0 to −1. (0/−1) is shallow: no deeper state of its hole was found, and a hydrogen-like model with a calculated band mass of 0.39 free-electron masses binds it by under 0.01 eV. No positive state was found to be stable in the gap.", "Counting from the valence-band top, the study from r²SCAN's energies, in HSE06's gap of 1.8 eV, has (0/−1) shallow, under 0.01 eV from the valence-band top by a hydrogen-like model.", "At a charge of −1, it has 4 Zn at 2.13 Å and 4 Y at 3.34 to 3.37 Å, where As had 4 Zn at 2.54 Å and 4 Y at 3.29 Å.", "In DD-RSH-CAM some of the charge is in a band at a charge of 0, so that state is left out.", "These further numbers aren't settled. A state at a charge of 0 isn't counted, since some of the charge is in a band. If it is counted, then by DD-RSH-CAM's own states, at 0 and −1, (0/−1) lies 0.39 eV above the valence-band top. The energy of so spread a hole depends on the cell. At its one k-point, the perfect crystal's highest filled level lies 0.08 eV below the valence-band top, and the hole gains up to 0.20 eV by exchange with itself.", "A shallow level's depth isn't the hybrid's own, since the model takes its mass and permittivity from the study in r²SCAN. In our tests on nine oxides of Zn, Cd or main-group metals, DD-RSH-CAM's gap was always wider than the measured one, by 0.7 eV on average. So this gap may be too wide, and levels may lie nearer one edge or both than is given."]}, "run_times": {"this_property": ["Our DFT code, r²SCAN DFPT permittivity and Born charges with their ground state (8 atoms, 100 k-points, 500-point k-mesh for the density and further k-points of its own for the field's response): 3.7 min on 4 vCPUs (AMD EPYC).", "Our DFT code, RPA@r²SCAN dielectric matrix at one q-point with its ground state (8 atoms, 4 k-points, 1,236 empty bands, 150 eV screening cutoff): 19 s on 16 vCPUs (AMD EPYC).", "Our DFT code, DD-RSH-CAM single point (8 atoms, 64 k-points): 23 s on 16 vCPUs (AMD EPYC).", "Our DFT code, DD-RSH-CAM's screened stand-in single point with band energies (8 atoms, 64 k-points, bands at 1 k-point): 29 s on 16 vCPUs (AMD EPYC).", "Our DFT code, r²SCAN single point (8 atoms, 64 k-points): 6 s on 4 vCPUs (AMD EPYC).", "Our DFT code, HSE06 single point with band energies (8 atoms, 64 k-points, bands at 1 k-point): 26 s on 16 vCPUs (AMD EPYC).", "Our DFT code, r²SCAN single point with band energies (8 atoms, 128 k-points, bands at 4 k-points): 5 s on 4 vCPUs (AMD EPYC).", "Our DFT code, r²SCAN DFPT Γ-point phonons, permittivity and Born charges with their ground state (8 atoms, 100 k-points, 500-point k-mesh for the density and further k-points of its own for the field's response): 59 s on 16 vCPUs (AMD EPYC).", "pydefect, finite-size charge corrections, 8 runs: 2 to 3 s each on 4 vCPUs, summing to 19 s.", "Its runs, timed or not, include those on the perfect crystal, and the semilocal search for the defect's structures."]}}